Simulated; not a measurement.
{"formula": "Ba2RuF8", "space_group": "C2/m", "property": "band gap and magnetic moments under pressure", "method": {"name": "r²SCAN, from cells of slightly less and more volume with the shape and atoms relaxed, at 0 K", "program": "dft", "known_error": "In our tests of r²SCAN on nine mostly stiff crystals without moments, the gap's dE/d ln V was on average 1.0 eV from the measured one and its dE/dP 7 meV per GPa, though a soft crystal's error per GPa can be many times that, and those tests say nothing of a magnet's slopes."}, "notes": ["The remaining notes are on the crystal's structure and ground state.", "r²SCAN can choose the wrong magnetic order, or give one to a crystal that really has none."], "caution": "Some of these results are doubtful; see the notes after them.", "values": {"gap_slope_with_pressure_meV_per_GPa": -7.0, "gap_slope_with_log_volume_eV": 0.34, "least_direct_gap_slope_with_log_volume_eV": 0.32, "log_moment_slope_with_log_volume": 0.03, "hydrostatic_bulk_modulus_GPa": 49.3}, "structure": {"cell": {"a": 10.683, "b": 7.989, "c": 4.94, "beta": 110.08}, "sites": [["Ba", "4i", 0.3356, 0, 0.6385], ["Ru", "2a", 0, 0, 0], ["F", "4i", 0.1071, 0, 0.7702], ["F", "4i", 0.4097, 0, 0.1922], ["F", "8j", 0.1191, 0.1691, 0.2455]], "relaxed_in": "r²SCAN", "starting_structure": "a calculated one from the Alexandria database"}, "ground_state": {"method": "r²SCAN", "program": "dft", "energy_above_hull_meV_per_atom": 36, "band_gap_eV": 0.97, "magnetic_order": "antiferromagnetic", "kind_of_order_is_decided_in_this_method": false}, "notes_on_the_results": {"notes": ["With 2% less and more volume (steps of 0.02 in ln V), and the shape and atoms relaxed, in the same magnetic order, the pressure changes by +1.05 and −0.92 GPa, which is a bulk modulus of 49.3 GPa. Each 1% of volume changes a by 0.31%, b by 0.45% and c by 0.30%, and the angles too.", "The r²SCAN gap changes by −7 meV when squeezed and by +6 meV when stretched, so dE/d ln V is 0.34 eV and dE/dP is −7.0 meV per GPa.", "The least direct gap changes by −7 meV when squeezed and by +6 meV when stretched, so its dE/d ln V is 0.32 eV and its dE/dP is −6.5 meV per GPa.", "The integral of the spin density's size, which is 0.19 μB per atom, changes by −0.07% when squeezed and by +0.06% when stretched, so d ln m/d ln V is 0.03.", "In this method a strain lowers the structure's energy, so it is mechanically unstable, and these results are for it with its symmetry kept.", "A slope of under 1 eV in the volume is within the method's error, so even its sign is unsure.", "The remaining notes are on the crystal's structure and ground state.", "The magnetic order is undecided, since the lowest states are too close to rank with confidence.", "The gap depends on the order: in r²SCAN and on the same k-points, another state, with a net moment of 2.0 μB per formula unit, has a gap that is 0.07 eV narrower.", "Without a U, the gap in r²SCAN of a compound with moments on an open d shell can be several times too narrow.", "The ground state leaves out spin–orbit coupling, which is strong on Ru, and can change or remove the moments, and with them the order and any gap."]}, "run_times": {"this_property": ["r²SCAN relaxation in a fixed cell, 7 runs (22 atoms, 120 k-points, spin-polarised): from 44 s (2 steps) to 87 s (5 steps) on 16 vCPUs (AMD EPYC), summing to 7.0 min.", "r²SCAN single point with band energies, 3 runs (22 atoms, 120 k-points, bands at 38 k-points, spin-polarised): 30 to 43 s each on 16 vCPUs (AMD EPYC), summing to 1.8 min.", "Together these used 2.4 vCPU-hours."]}}